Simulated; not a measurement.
{"formula": "Be2SnSiAs4", "space_group": "I-4", "property": "point defect", "of": {"defect": "Be on Si's site"}, "method": {"name": "r²SCAN supercell at one k-point, searched from several starting structures in PBEsol, corrected for its size, and set against HSE06's band edges", "program": "VASP 6.6.1, with our DFT code for the band edges and the permittivity, and pydefect 0.10.1 for the correction"}, "notes": ["Charges from 0 to −2 were calculated, in a supercell of 48 atoms whose images lie 10.2 Å apart. There, at one mean-value k-point, away from Γ, VASP relaxed seven defect structures with PBEsol, and then, with r²SCAN, the best at each charge that the defect held. A relaxation stops, often at its first step in the second functional, once it is predicted to gain under 4 meV more in the first or 8 meV in the second, and that gain is counted. One that runs out of steps may have up to 50 meV left. The size correction (after Kumagai and Oba) uses a static permittivity of 12.0 to 12.1 by axis.", "Only the nearest neighbours are listed, so longer bonds may be left out.", "The remaining notes are on the crystal's structure and ground state.", "With spin–orbit coupling a gap in r²SCAN is usually too narrow, so it needn't be nearer the real one than the gap without."], "caution": "Some of these results are doubtful; see the notes after them.", "values": {"host_band_gap_eV": 1.31, "stable_charges": [0, -1, -2], "further_charges_may_be_stable": true, "transition_levels": [{"charges": "0/-1", "above_valence_band_eV": null, "below_conduction_band_eV": null}, {"charges": "-1/-2", "above_valence_band_eV": 0.14, "below_conduction_band_eV": 1.18}], "formation_energy_with_fermi_level_at_valence_band_top_eV": {"0": null, "-1": 1.41, "-2": 1.54}, "formation_energy_with_fermi_level_in_mid_gap_eV": 0.23, "growth_for_these_energies": {"favours_the_defect": "most", "chemical_potentials_from_elements_at_0_K_eV": {"Be": -0.1, "Si": -0.47}, "in_equilibrium_with": ["the phases into which the crystal would decompose, in its place", "solid BeSiAs₂ from the Materials Project", "solid Be₃As₂ from our own calculations", "solid BeAs₂ (structure by analogy)"]}, "opposite_growth": {"chemical_potentials_from_elements_at_0_K_eV": {"Be": -0.7, "Si": -0.18}, "in_equilibrium_with": ["the phases into which the crystal would decompose, in its place", "solid BeSiAs₂ from the Materials Project", "solid BeSnAs₂ from the Materials Project", "solid SnAs (structure by analogy)"], "adds_to_formation_energy_eV": 0.89}, "unpaired_electrons": {"-1": 1, "-2": 0}}, "structure": {"cell": {"a": 5.475, "c": 10.974}, "sites": [["Be", "2a", 0, 0, 0], ["Be", "2c", 0, 0.5, 0.25], ["Sn", "2b", 0, 0, 0.5], ["Si", "2d", 0, 0.5, 0.75], ["As", "8g", 0.2164, 0.23, 0.1322]], "relaxed_in": "r²SCAN", "starting_structure": "a calculated one from the Open Quantum Materials Database"}, "ground_state": {"method": "r²SCAN", "program": "our DFT code", "energy_above_hull_meV_per_atom": 14, "magnetic_order": "none"}, "notes_on_the_results": {"notes": ["Aligned by the mean electrostatic potential, HSE06's valence-band top lies 0.21 eV below r²SCAN's, and its conduction-band bottom 0.15 eV above r²SCAN's, whose gap is 0.95 eV with the supercell's settings. These values leave out spin–orbit coupling, which narrows the ground state's gap by 0.10 eV. Unless it is said below, a deep level stays put while those edges move, so its depth changes by that edge's shift.", "The level (0/−1) isn't given: a further hole may well be held like the one before it, but this method can't show how deeply. It isn't known whether the defect can turn positive. At a charge of −1 the hole has a wide orbital made of the band's own states, so that hole's energy is counted from the valence-band top, and moves with it from r²SCAN to HSE06.", "At a charge of −2, it has 4 As at 2.29 Å, where Si had 4 As at 2.38 Å. At a charge of −1, with one unpaired electron and 44% of the atoms' spin on five As, it has 4 As at 2.26 to 2.33 Å, where Si had 4 As at 2.38 Å.", "These energies put the crystal 14 meV per atom above its competing phases of other formulas, which is within the functional's error, so it is taken as level with them, which narrows the chemical potentials' range or fixes them.", "These further numbers aren't settled. By r²SCAN's own states, at 0, −1 and −2, (0/−1) lies 0.17 eV inside the valence band. A carrier in a wide orbital is counted from its band edge there, and moves with it from r²SCAN to HSE06. The energy of so spread a hole depends on the cell. At its one k-point, the perfect crystal's highest filled level lies 0.54 eV below the valence-band top.", "These numbers aren't settled, and are only for information. With the Fermi level at the valence-band top, the formation energy came out at 1.38 eV or less at a charge of 0. A bound isn't a run's energy, but that of the next charge with a weakly bound carrier added.", "With the Fermi level less than 0.54 eV below the conduction-band bottom its energy is below zero, so it would form until it had pushed the Fermi level back.", "The remaining notes are on the crystal's structure and ground state.", "At its size, the gap in r²SCAN is typically 20 to 40% too narrow, by our tests, and can be under half the real one."], "on_the_method": {"known_error": "This sort of defect wasn't checked systematically, but donors' levels deeper than 0.1 eV were 0.4 eV from measured ones on average, and anion vacancies' 0.6 eV; formation energies were 0.5 eV off for Schottky and Frenkel pairs, nearly all in halides, and a like calculation of neutral oxygen vacancies was 0.8 eV off."}}, "run_times": {"this_property": ["Our DFT code, r²SCAN single point (8 atoms, 75 k-points): 7 s on 4 vCPUs (AMD EPYC).", "Our DFT code, HSE06 single point with band energies (8 atoms, 5×5×5 k-mesh, bands at 4 k-points): 92 s on 16 vCPUs (AMD EPYC).", "Our DFT code, r²SCAN single point with band energies (8 atoms, 128 k-points, bands at 4 k-points): 9 s on 4 vCPUs (AMD EPYC).", "Our DFT code, r²SCAN DFPT Γ-point phonons, permittivity and Born charges with their ground state (8 atoms, 128 k-points, 432-point k-mesh for the density and further k-points of its own for the field's response): 82 s on 16 vCPUs (AMD EPYC).", "pydefect, finite-size charge corrections, 6 runs: 2 to 3 s each on 4 vCPUs, summing to 13 s.", "Its runs, timed or not, include those on the perfect crystal, and any on an element, but not those behind its hull of competing phases."]}}